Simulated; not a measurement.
{"material": "amorphous Al₅₇Si₃₁Ge₁₂ oxide", "family": "silicate glasses and oxynitrides", "design": {"base": "Al", "second": "Si", "second_percent": 31, "third": "Ge", "third_percent": 12, "fourth": null, "fourth_percent": 0, "nitrogen": 0}, "nominal_atomic_percent": {"Al": 20.99, "Ge": 4.42, "O": 63.17, "Si": 11.42}, "method": "One cell of this glass, which learned potentials quenched from the melt and DFT then relaxed. One cell's values scatter about the glass's. Springs kept the hot anions from pairing. So fast a quench leaves more disorder than a real glass has, and the composition may really crystallise or unmix. VASP then calculated the cells in r²SCAN+rVV10 at one k-point, without spin. A cell counts as relaxed if no force is over 0.15 eV/Å. A learned potential proposes how the ions follow a strain or a field, and directions in which it slides are pinned. That can leave one cell's modulus a fifth too high. The moduli are Voigt's averages, an upper bound. Neighbours are counted within 1.32 times the cation's usual distance to its three nearest anions, and their means are over the cations. The mean bond length averages each kind of bond's median. The formation energy is from the elements' crystals and molecules, whose runs had their own cutoff and k-meshes, with no correction. The electrons' responses are plain r²SCAN's. The spectrum is of independent electrons on a finer mesh, with the empty bands raised by HSE06's shift. Tauc's line is fitted where α is 30,000 to 200,000 per cm, and no gap is given where it ends well below the cells' lowest transitions. The index is at 633 nm, from ε∞ in a finite field, with that spectrum's dispersion.", "check_against_measurements": {"summary": "Against measurements on dense films and bulk glasses of oxides and oxynitrides, this method's mean error, and its root-mean-square error in a change, were: density 1% low and 5% (45 cases); Young's modulus 18% low and 21% (29 cases); index 1% high and 3% (34 cases); dielectric constant κ 3% low and 37% (76 cases); Tauc gap 13% low and 23% (31 cases, and 1 with no value). Over amorphous materials of all sorts, they were 1% high and 2% for 50 bond lengths, and 1% high and 13% for 53 coordination numbers. No formation energy or thermal conductivity was compared.", "properties": {"density": {"bar": "met", "least_change_taken_as_resolved": "12%"}, "Young's modulus": {"bar": "missed, with an error in a change of 21% (23% among films), against a bar of 11% and 64% for predicting no change", "least_change_taken_as_resolved": "26%"}, "refractive index": {"bar": "missed, with an error in a change of 4.1% among films, against a bar of 3.5% and 19% for predicting no change", "least_change_taken_as_resolved": "7%"}, "dielectric constant κ": {"bar": "missed, with an error in a change of 37% (45% among films), against a bar of 15% and 90% for predicting no change", "least_change_taken_as_resolved": "57%"}, "Tauc gap": {"bar": "missed, with an error in a change of 23%, against a bar of 9% and 39% for predicting no change", "least_change_taken_as_resolved": "26%"}, "mean bond length": {"bar": "missed, with an error in a change of 2.7% among films, against a bar of 2% and 22% for predicting no change", "least_change_taken_as_resolved": "4%"}, "mean coordination number": {"bar": "missed, with an error in a change of 13% (15% among films), against a bar of 10% and 69% for predicting no change", "least_change_taken_as_resolved": "17%"}}}, "atoms_in_the_cell": {"Al": 20, "Ge": 5, "O": 62, "Si": 11}, "density_g_per_cm3": 2.877, "youngs_modulus_gpa": 87.132, "mean_coordination": 4.139, "mean_bond_length_angstrom": 1.727, "formation_energy_ev_per_atom": -2.852, "static_dielectric_constant": 5.896, "refractive_index": 1.594, "tauc_gap_ev": 4.831, "bulk_modulus_gpa": 62.126, "shear_modulus_gpa": 34.406, "electronic_dielectric_constant": 2.506, "hse06_gap_between_levels_at_gamma_ev": 5.121, "failures": [], "structure_from_the_learned_potential": {"cubic_cell_side_angstrom": 10.865, "positions_angstrom": {"Al": [[4.324, 0.457, 6.5], [0.164, 0.284, 2.065], [9.284, 5.497, 3.686], [10.481, 10.192, 7.123], [6.271, 0.875, 2.436], [5.829, 2.927, 7.66], [8.789, 0.44, 3.433], [0.117, 7.118, 10.532], [4.808, 9.077, 2.149], [7.463, 6.925, 5.173], [3.494, 0.031, 0.731], [1.864, 8.737, 1.948], [9.668, 8.992, 1.554], [0.254, 1.848, 8.519], [2.067, 2.94, 10.746], [4.669, 6.039, 0.804], [6.593, 4.369, 10.298], [4.822, 5.225, 5.794], [4.279, 1.866, 9.52], [9.466, 0.086, 9.987]], "Ge": [[7.595, 9.345, 8.106], [7.134, 6.944, 1.838], [1.549, 1.453, 5.965], [10.501, 6.933, 6.392], [8.652, 6.392, 8.73]], "O": [[5.217, 10.724, 1.474], [6.628, 5.789, 0.676], [7.691, 5.005, 9.069], [5.806, 2.878, 9.435], [0.231, 5.382, 10.68], [8.303, 9.754, 9.594], [1.785, 10.65, 1.866], [8.566, 10.667, 7.009], [4.0, 8.264, 9.245], [1.968, 5.35, 3.488], [3.675, 6.378, 5.194], [5.788, 0.013, 5.75], [0.631, 2.325, 10.114], [3.332, 1.775, 0.325], [7.11, 3.311, 0.73], [2.203, 7.942, 3.451], [9.36, 3.872, 4.218], [7.661, 6.24, 3.363], [9.276, 6.604, 5.116], [7.19, 2.292, 6.832], [4.808, 4.47, 7.517], [9.721, 3.352, 1.133], [9.006, 1.431, 5.013], [7.138, 8.608, 5.223], [2.863, 2.863, 3.235], [1.113, 6.643, 5.575], [7.159, 10.628, 3.592], [9.79, 2.159, 7.38], [5.414, 7.47, 1.837], [10.339, 8.525, 6.976], [2.922, 5.99, 8.567], [5.928, 9.766, 8.23], [3.247, 1.287, 5.255], [5.254, 1.791, 3.431], [4.558, 3.618, 5.156], [7.984, 1.361, 2.019], [4.086, 10.859, 9.799], [8.725, 1.615, 10.287], [1.732, 1.967, 7.579], [9.315, 7.282, 10.068], [6.429, 5.762, 5.785], [10.702, 0.087, 8.705], [8.093, 8.337, 1.596], [0.718, 2.705, 5.066], [9.928, 9.999, 3.029], [10.368, 1.594, 3.031], [10.121, 10.505, 0.669], [1.335, 7.848, 9.54], [4.946, 9.291, 3.835], [4.972, 5.232, 10.039], [4.568, 1.684, 7.71], [4.055, 4.779, 1.867], [0.59, 0.021, 5.853], [1.5, 3.891, 1.367], [10.297, 5.591, 2.304], [9.996, 5.865, 7.674], [0.314, 8.106, 1.222], [3.107, 6.691, 0.264], [3.16, 3.463, 9.419], [3.499, 10.059, 7.334], [7.756, 7.633, 7.717], [3.388, 9.116, 1.135]], "Si": [[8.53, 1.485, 6.677], [4.062, 2.447, 4.227], [4.354, 9.695, 8.643], [2.289, 6.655, 4.438], [2.691, 4.308, 2.525], [6.205, 9.781, 4.682], [2.804, 7.239, 9.641], [3.937, 4.793, 8.868], [10.162, 2.535, 4.362], [10.762, 4.582, 1.141], [8.419, 2.44, 0.755]]}}, "structure_relaxed_by_dft": {"cubic_cell_side_angstrom": 10.834, "positions_angstrom": {"Al": [[4.316, 0.445, 6.476], [0.183, 0.298, 2.051], [9.257, 5.502, 3.671], [10.448, 10.171, 7.096], [6.271, 0.879, 2.419], [5.812, 2.921, 7.643], [8.782, 0.441, 3.431], [0.107, 7.102, 10.5], [4.803, 9.053, 2.134], [7.452, 6.901, 5.177], [3.474, 0.028, 0.73], [1.869, 8.706, 1.934], [9.645, 8.975, 1.558], [0.255, 1.852, 8.501], [2.057, 2.929, 10.725], [4.647, 6.023, 0.801], [6.556, 4.343, 10.278], [4.819, 5.208, 5.78], [4.255, 1.847, 9.49], [9.432, 0.091, 9.958]], "Ge": [[7.578, 9.308, 8.066], [7.117, 6.927, 1.821], [1.552, 1.453, 5.948], [10.479, 6.914, 6.392], [8.615, 6.349, 8.714]], "O": [[5.202, 10.7, 1.468], [6.619, 5.77, 0.661], [7.659, 4.951, 9.037], [5.779, 2.862, 9.416], [0.243, 5.367, 10.627], [8.277, 9.723, 9.561], [1.802, 10.625, 1.838], [8.545, 10.641, 6.978], [3.996, 8.22, 9.22], [1.962, 5.324, 3.507], [3.691, 6.378, 5.185], [5.785, 0.018, 5.736], [0.617, 2.316, 10.104], [3.322, 1.77, 0.325], [7.052, 3.285, 0.75], [2.197, 7.92, 3.441], [9.338, 3.879, 4.197], [7.635, 6.238, 3.361], [9.258, 6.589, 5.109], [7.165, 2.301, 6.8], [4.789, 4.453, 7.492], [9.675, 3.362, 1.124], [8.992, 1.439, 4.996], [7.133, 8.586, 5.232], [2.844, 2.831, 3.21], [1.132, 6.633, 5.589], [7.152, 10.595, 3.577], [9.763, 2.161, 7.366], [5.392, 7.44, 1.823], [10.283, 8.505, 6.975], [2.89, 5.97, 8.534], [5.911, 9.737, 8.207], [3.247, 1.271, 5.229], [5.256, 1.787, 3.421], [4.521, 3.618, 5.131], [7.984, 1.355, 2.016], [4.059, 10.82, 9.766], [8.678, 1.616, 10.248], [1.735, 1.959, 7.568], [9.263, 7.237, 10.066], [6.434, 5.72, 5.782], [10.67, 0.095, 8.679], [8.061, 8.338, 1.6], [0.727, 2.725, 5.067], [9.929, 9.976, 3.028], [10.366, 1.605, 3.018], [10.094, 10.485, 0.668], [1.316, 7.842, 9.502], [4.942, 9.254, 3.821], [4.94, 5.214, 10.012], [4.554, 1.675, 7.682], [4.042, 4.76, 1.864], [0.594, 0.018, 5.824], [1.486, 3.883, 1.37], [10.262, 5.603, 2.282], [9.979, 5.835, 7.672], [0.318, 8.089, 1.213], [3.071, 6.658, 0.267], [3.137, 3.445, 9.39], [3.482, 10.014, 7.299], [7.721, 7.584, 7.691], [3.389, 9.075, 1.115]], "Si": [[8.505, 1.491, 6.652], [4.051, 2.433, 4.205], [4.337, 9.652, 8.613], [2.295, 6.644, 4.441], [2.677, 4.291, 2.527], [6.202, 9.753, 4.668], [2.78, 7.216, 9.61], [3.907, 4.776, 8.835], [10.147, 2.547, 4.344], [10.729, 4.581, 1.127], [8.382, 2.438, 0.753]]}}, "run_times": ["melt and quench on the learned potential PET-MAD-S 1.6 (with VASP's single points, to correct its pressure), 6 runs (98 to 103 atoms): 4,988 to 10,825 s each on 4 vCPUs (AMD EPYC).", "r²SCAN+rVV10 relaxation in VASP, 6 runs (98 to 103 atoms): 311 to 520 s each on 16 vCPUs (AMD EPYC).", "r²SCAN response to a field in VASP, 4 runs (98 to 103 atoms): 432 to 952 s each on 16 vCPUs (AMD EPYC, Intel Xeon).", "r²SCAN+rVV10 force constants in VASP, 4 runs (98 to 103 atoms): 639 to 1,505 s each on 16 vCPUs (AMD EPYC).", "r²SCAN+rVV10 elastic constants in VASP, 6 runs (98 to 103 atoms): 835 to 2,206 s each on 16 vCPUs (AMD EPYC).", "HSE06 levels in VASP, 4 runs (98 to 103 atoms): 96 to 212 s each on 16 vCPUs (AMD EPYC).", "r²SCAN optical spectrum in VASP, 4 runs (98 to 103 atoms): 315 to 493 s each on 16 vCPUs (AMD EPYC, Intel Xeon)."]}